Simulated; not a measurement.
{"formula": "Ca2Zn5Si3", "space_group": "P-4m2", "property": "relaxed structure and formation energy", "method": {"name": "r²SCAN", "program": "dft", "known_error": "On alloys and other crystals with few anions or none in our tests, it missed measured formation enthalpies by 0.05 eV per atom and volumes by 1.5% on average. Its competing phases and elements may have used any of our builds. Put on one zero, their energies agreed within 0.13 meV per atom in nine of ten, but about one magnetic run in fifty ended in another state."}, "notes": ["A learned potential took the relaxation's first steps, and DFT finished it. No distortion of lower symmetry was looked for, except any that an order of spins or orbitals brings, so the crystal may be unstable against one.", "The hull is built from a list of measured and predicted phases of these elements, in the same method. Most of those were relaxed by a learned potential and then loosely by DFT, which in a few left the potential's cell as it was.", "The states at the Fermi level are averaged over about 0.1 eV.", "A label such as Zn1 counts that element's sites, in the structure's order.", "The formation energy is relative to fcc Ca, hcp Zn and diamond Si."], "values": {"formation_energy_eV_per_atom": -0.242, "energy_above_hull_meV_per_atom": 119, "cohesive_energy_eV_per_atom": 2.79, "band_gap_eV": 0.0, "states_at_fermi_level_per_eV_per_atom": 0.32, "unenhanced_sommerfeld_coefficient_mJ_per_K2_per_mol_of_atoms": 0.76, "density_g_per_cm3": 4.49, "volume_Å3_per_atom": 18.17, "magnetic_order": "none", "dimensions_of_bonding": 3, "is_polar": false, "nearest_neighbours_Å": {"Zn–Si": 2.43, "Si–Si": 2.48, "Zn–Zn": 2.54, "Ca–Zn": 3.17}, "neighbours": {"Ca": "10 Zn (4 at 3.17, 2 at 3.33 and 4 at 3.36 Å) and 6 Si (4 at 3.20 and 2 at 3.33 Å) [1 more Si at 3.96 Å]", "Zn1 and Zn2": "8 Zn (4 at 2.54 and 4 at 2.94 Å) and 4 Ca at 3.36 Å [distorted cuboctahedron]", "Zn3": "8 Si (4 at 2.48 and 4 at 2.94 Å) and 4 Ca at 3.33 Å", "Zn4": "1 Si at 2.43 Å, 4 Zn at 2.54 Å and 4 Ca at 3.17 Å", "Si1": "4 Si at 2.48 Å, 4 Zn at 2.94 Å and 4 Ca at 3.33 Å", "Si2": "3 Zn (1 at 2.43 and 2 at 2.48 Å), 2 Si at 2.48 Å and 4 Ca at 3.20 Å"}, "lowest_mixture_of_other_formulas": [{"formula": "Ca2Zn6Si3", "space_group": "P-62m", "share_of_atoms": 0.77, "formation_energy_eV_per_atom": -0.33, "structure_is_from": "OQMD"}, {"formula": "Ca3Zn4Si4", "space_group": "Immm", "share_of_atoms": 0.22, "formation_energy_eV_per_atom": -0.445, "structure_is_from": "OQMD"}, {"formula": "Si", "share_of_atoms": 0.01}], "energy_above_that_mixture_meV_per_atom": 110}, "structure": {"cell": {"a": 4.162, "c": 10.487}, "sites": [["Ca", "2g", 0, 0.5, 0.252], ["Zn", "1a", 0, 0, 0], ["Zn", "1b", 0.5, 0.5, 0], ["Zn", "1c", 0.5, 0.5, 0.5], ["Zn", "2g", 0, 0.5, 0.8609], ["Si", "1d", 0, 0, 0.5], ["Si", "2g", 0, 0.5, 0.6293]], "relaxed_in": "r²SCAN", "before_relaxation": {"source": "a calculated one from the Alexandria database", "space_group": "P-4m2", "cell": {"a": 4.159, "c": 10.783}, "sites": [["Ca", "2g", 0, 0.5, 0.2532], ["Zn", "1a", 0, 0, 0], ["Zn", "1b", 0.5, 0.5, 0], ["Zn", "1c", 0.5, 0.5, 0.5], ["Zn", "2g", 0, 0.5, 0.8571], ["Si", "1d", 0, 0, 0.5], ["Si", "2g", 0, 0.5, 0.6301]]}}, "notes_on_the_results": {"notes": ["The crystal lies 119 meV per atom above another structure of this formula, one built by analogy with a form of Sr₂Zn₅Si₃, in space group P4mm. That structure has a formation energy of −0.361 eV per atom and 17.8 Å³ per atom, and is listed with 10 atoms in its primitive cell. On its own mesh of k-points, that structure's gap is zero in r²SCAN.", "No lower state came from starting with parallel spins."]}, "run_times": {"relaxation_and_ground_state": ["The learned potential PET-MAD, first guess at the structure, which DFT may not use (10 atoms): 9 s on 4 vCPUs (AMD EPYC).", "r²SCAN single point, 5 runs (10 atoms): from 10 s (196 k-points, light settings) to 26 s (486 k-points) on 4 vCPUs (Intel Xeon), summing to 87 s.", "r²SCAN relaxation (10 atoms, 200 k-points, 5 steps): 24 s on 4 vCPUs (Intel Xeon).", "r²SCAN single point with band energies (10 atoms, 256 k-points, bands at 126 k-points): 11 s on 16 vCPUs (Intel Xeon).", "Together these used 11 vCPU-minutes."]}}